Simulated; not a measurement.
{"formula": "Ba2CuGe2O7", "space_group": "P-42_1m", "property": "orbital make-up of the electronic states", "method": {"name": "r²SCAN, with Löwdin's projections of the states", "program": "our DFT code", "known_error": "In our tests on 61 crystals, our DFT code and VASP agreed within 0.05 eV on a centre and 1 point on a share nine times in ten, but another choice of orbitals often changes a share by 10 to 60% of itself, and typically moves a centre by 0.1 eV, or by 0.3 for an early metal's d and 0.7 for a metal's p."}, "notes": ["Our DFT code projects the states on free atoms' orbitals, made orthogonal by Löwdin's method, and our own script averages over energy, so counts and shares are approximate.", "A shell's centre is the mean energy of the middle 80% of its filled states, over all its element's atoms, and its marks are the means around their 10% and 90% points. Its count includes its share of the bonds, so a formally empty shell has one too.", "What a shell has below the lowest energy that is counted, as in the 2s bands of N, O and F, is left out, so its count can be short.", "Energies are from the valence-band top, and states are counted down to −12 eV, or −17 for Ba 5p and Ge 4s. A shell may have gaps between its marks, so its centre is a mean and needn't be a level. Weight in a distant band can pull a mark far out, and the centre too.", "The shares of the highest filled and the lowest empty state are means over any states that are degenerate with them. Those within 0.3 eV can differ, since a flatter band nearby can outweigh that state.", "The rest of the states lies in shells that aren't named, such as most elements' outer s, or in no orbital, as between the atoms. Most metals' empty p shells aren't projected on, so their neighbours' counts and shares take in part of that weight.", "The empty d shell of Ba is projected on for the shares, and not for the counts.", "The d shell of Ba is wide enough to take in part of the neighbours' states, so its weight in the filled states can be too high.", "These states are calculated without spin–orbit coupling, which would split Ba 5p.", "The remaining notes are on the crystal's structure and ground state.", "r²SCAN can choose the wrong magnetic order, or give one to a crystal that really has none."], "caution": "The crystal's structure or ground state is in some doubt; see the notes after the results.", "values": {"filled_shells": {"Ba 5p": {"electrons_per_atom": 5.9, "centre_eV": -11.1, "lower_mark_eV": -11.2, "upper_mark_eV": -10.3}, "Cu 3d": {"electrons_per_atom": 9.2, "centre_eV": -1.67, "lower_mark_eV": -4.2, "upper_mark_eV": -0.2}, "Ge 4s": {"electrons_per_atom": 0.5, "centre_eV": -7.46, "lower_mark_eV": -8.4, "upper_mark_eV": -5.5}, "Ge 4p": {"electrons_per_atom": 1.0, "centre_eV": -4.46, "lower_mark_eV": -6.2, "upper_mark_eV": -2.4}, "O 2p": {"electrons_per_atom": 5.2, "centre_eV": -2.85, "lower_mark_eV": -5.8, "upper_mark_eV": -1.1}}, "shares_within_0.3_eV_of_the_valence_band_top_percent": {"Cu 3d": 59, "O 2p": 36, "Ge 4p": 1, "the rest": 3}, "shares_within_0.3_eV_of_the_conduction_band_bottom_percent": {"Cu 3d": 65, "O 2p": 29, "Ba 5d": 1, "Ge 4p": 1, "the rest": 4}, "shares_of_the_highest_filled_state_percent": {"Cu 3d": 57, "O 2p": 40, "the rest": 3}, "shares_of_the_lowest_empty_state_percent": {"Cu 3d": 65, "O 2p": 28, "Ba 5d": 2, "Ge 4p": 1, "the rest": 4}}, "structure": {"cell": {"a": 8.513, "c": 5.418}, "sites": [["Ba", "4e", 0.1664, 0.6664, 0.4922], ["Cu", "2a", 0, 0, 0], ["Ge", "4e", 0.3615, 0.8615, 0.0226], ["O", "2c", 0, 0.5, 0.8497], ["O", "4e", 0.3667, 0.8667, 0.7045], ["O", "8f", 0.0816, 0.1856, 0.8355]], "relaxed_in": "r²SCAN", "starting_structure": "a calculated one from the Materials Project"}, "ground_state": {"method": "r²SCAN", "program": "our DFT code", "energy_above_hull_meV_per_atom": 29, "magnetic_order": "antiferromagnetic"}, "notes_on_the_results": {"notes": ["The highest energy at which Ba 5p holds most of the states is −10.86 eV, and the next band begins 2.40 eV above that.", "The remaining notes are on the crystal's structure and ground state.", "In rougher runs, whose k-points may differ, another magnetic order has nearly the lowest one's energy, and a gap in r²SCAN that is about 0.3 eV narrower.", "Without a U, the gap in r²SCAN of a compound with moments on an open d shell can be several times too narrow."]}, "run_times": {"this_property": ["Our DFT code, r²SCAN single point with density of states, 2 runs (24 atoms, 45 k-points, 490-point k-mesh for the density of states, spin-polarised): 99 s to 1.9 min each on 16 vCPUs (AMD EPYC).", "Of these, the runs added for the analysis of the shells (methods run: r²SCAN) used 26 vCPU-minutes.", "Of these, the runs added for the analysis of the band edges (methods run: r²SCAN) used 31 vCPU-minutes.", "A calculation may also rest on runs that weren't added for it."]}}